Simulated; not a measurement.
{"formula": "GaV4S8", "space_group": "F-43m", "property": "relaxed structure and ground state", "method": {"name": "optB86b-vdW", "program": "VASP 6.6.1", "in_general": "The crystal is relaxed with density functional theory in VASP, a plane-wave PAW code, using optB86b-vdW, a nonlocal van der Waals functional, with spin. DFT starts from a learned potential's guess (PET-MAD or PET-OMat) where that lies near the starting structure, and from the starting structure too where the guess goes far. A few collinear magnetic orders are tried wherever a moment survives, and the relaxation keeps the starting symmetry unless such an order lowers it. All this is at 0 K, for perfectly ordered crystals, without zero-point energy, spin–orbit coupling or a Hubbard U. VASP gives the energies, forces and stresses, and our own optimiser moves the atoms and the cell, with the stress corrected for the finite cutoff.", "caveats": ["This functional's exchange is a GGA's, which makes a magnetic insulator's gap far too narrow, or closes it. In our test rev-vdW-DF2 gave NiCl₂ 1.0 eV, where HSE06 gave 4.2.", "The ground state's runs didn't search the filling of the open d or f shell, so a state of lower energy, perhaps with a gap, may have been missed."]}, "notes": ["This functional's exchange is a GGA's, which makes a magnetic insulator's gap far too narrow, or closes it. In our test rev-vdW-DF2 gave NiCl₂ 1.0 eV, where HSE06 gave 4.2."], "values": {"volume_Å3_per_atom": 17.05, "density_g_per_cm3": 3.97, "formation_energy_eV_per_atom": -1.016, "band_gap_eV": 0.0, "magnetic_order": "ferrimagnetic", "net_spin_moment_μB_per_formula_unit": 0.99, "largest_atomic_spin_moment_μB": 0.43}, "structure": {"cell": {"a": 9.607}, "sites": [["Ga", "4a", 0, 0, 0], ["V", "16e", 0.396, 0.396, 0.396], ["S", "16e", 0.1371, 0.1371, 0.1371], ["S", "16e", 0.63, 0.63, 0.63]], "relaxed_in": "optB86b-vdW", "starting_structure": "a measured one from the Crystallography Open Database", "before_relaxation": {"space_group": "F-43m", "cell": {"a": 9.661}, "sites": [["Ga", "4a", 0, 0, 0], ["V", "16e", 0.394, 0.394, 0.394], ["S", "16e", 0.1358, 0.1358, 0.1358], ["S", "16e", 0.6293, 0.6293, 0.6293]]}}, "measured": ["Measured at an unlisted temperature: a = 9.661 Å (Pocha et al., Chemistry of Materials 12, 2882, 2000; COD 4002263). The relaxed volume is 1.7% smaller. In the measured cell, the relaxed fractional coordinates put every atom within 0.04 Å of its measured place."], "notes_on_the_results": {"notes": ["Relaxed GaV₄S₈: space group F-43m, 13 atoms in the primitive cell, 17.05 Å³ per atom, 3.97 g/cm³", "Neighbours: Ga has 4 S at 2.28 Å [GaS₄ tetrahedron]. V has 6 S (3 at 2.28 and 3 at 2.53 Å) and 3 V at 2.83 Å [VS₆ octahedron, uneven bonds, angles 75 to 102°]. S1 has 1 Ga at 2.28 Å and 3 V at 2.53 Å. S2 has 3 V at 2.28 Å.", "Formation energy: −1.016 eV per atom, from α-Ga (space group Cmce), bcc V (space group Im-3m) and orthorhombic S₈ (space group Fddd).", "Magnetism: undecided, since the lowest states are too close to rank with confidence. One has opposed spins and no net moment, and the results here are for another, which is ferrimagnetic, with a net moment of 0.99 μB per formula unit (μ₀M = 0.052 T). Spins are opposed in half of the V–V pairs at 2.83 Å and in half at 3.97 Å. The moments within atomic spheres, whose radii are about 0.4 of each atom's shortest bond and so grow with it, are V 0.43 and −0.40 μB. DFT often gives a metal weak moments that the real one lacks, so these may not be real.", "This is the lowest state found from 14 collinear starts. On the structure relaxed from parallel spins, rougher runs with fewer k-points give the states these energies in meV per V, by the share of V–V pairs that are opposed: parallel (0.3 μB on only 3/4 of the V), −0.1; parallel (0.2 μB on V), 0; 2/3 at 2.82 Å and none at 3.97 Å (0.2 μB on V), +0.5; no moments, +2.1. The order that ends lowest has half at 2.82 Å and half at 3.97 Å opposed. With each relaxed and with the full k-points, this state lies 3.8 meV per V below the state that is the list's zero. The list leaves out further states, from +30 up.", "This order strains the crystal by up to 0.4% and shifts atoms by up to 0.04 Å, which is averaged out in the structure above.", "Band gap (optB86b-vdW): none, so it is a metal. The density of states at the Fermi level, averaged over about 0.1 eV, is 0.48 per eV per atom. Its spin polarisation is 87%, in favour of the majority spin. It is on the verge of being a half-metal, and isn't counted as one: the minority spin has a gap of 0.26 eV, with the Fermi level within 0.05 eV of its upper edge."], "on_the_method": {"caveats": ["Its ground state is ferrimagnetic by opposed spins, unequal in size or number, on sites that are all alike in the starting structure."]}}, "run_times": {"this_calculation": ["VASP, optB86b-vdW single point, 19 runs (13 atoms): from 45 s (3×3×3 k-mesh, spin-polarised, light settings) to 4.6 min (4×4×4 k-mesh, spin-polarised, light settings) on 16 vCPUs, summing to 44 min.", "VASP, optB86b-vdW single point, 4 runs (26 atoms, spin-polarised): from 2.5 min to 9.7 min (both of those: 64 k-points, light settings) on 32 vCPUs (Intel Xeon), summing to 27 min.", "The learned potential PET-OMat, finite-difference Hessian to precondition DFT's relaxation, 7 runs: from 11 s (13 atoms) to 15 s (26 atoms) on 4 vCPUs (AMD EPYC), summing to 97 s.", "VASP, optB86b-vdW relaxation, 5 runs (13 atoms, 5×5×5 k-mesh, spin-polarised, 4 steps): 5.1 to 16 min each on 16 vCPUs, summing to 42 min.", "VASP, optB86b-vdW relaxation, 2 runs (26 atoms, 64 k-points, spin-polarised, 3 steps): 12 to 14 min each on 32 vCPUs (Intel Xeon).", "VASP, optB86b-vdW single point with band energies (13 atoms, 6×6×6 k-mesh, bands at 85 k-points, spin-polarised): 9.3 min on 16 vCPUs (AMD EPYC).", "Together these used 54 vCPU-hours."]}}